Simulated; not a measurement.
{"material": "amorphous Be₂In₂O₅ on GaN", "family": "amorphous insulators on GaN and silicon carbide", "design": {"channel": "GaN", "host": "In", "guest": "Be", "share": 0.5, "nitrogen": 0}, "what": "band alignment of amorphous Be₂In₂O₅ on GaN(0001)", "method": "The line-up is the mean of 10 stacks in r²SCAN, and the insulator's edges are the median of 6 vibrating cells in dielectric-dependent PBE0. All were quenched with the learned potential PET-MAD. The channel's edges are HSE06's, with spin–orbit coupling. The code is our DFT code, but for the channel's lattice and spin–orbit shift and the permittivity, which are VASP's. The interfaces are abrupt, with no interlayer. A stack has a gap if r²SCAN gives it over 0.3 eV at its one k-point. The others are averaged in, and the barriers are unsound if they are the majority. The optical permittivity is from r²SCAN in VASP.", "check_against_measurements": {"summary": "Barriers for holes were compared with 18 photoemission values from three groups, mostly of simple oxides on GaN. A change of insulator within one group's values was 0.63 eV off, against 1.03 eV for predicting no change, but among the metal oxides alone it was hardly better than predicting no change. Barriers for electrons failed the same check (1.6 eV off, no better than no change), and oxynitrides, the interface's own dipole and the other properties are unchecked.", "properties": {"barrier for holes": {"bar": "missed, with an error in a change of 0.63 eV, where 0.5 was allowed and predicting no change gives 1.03", "least_change_taken_as_resolved": "0.65 eV"}}, "failed": {"barrier for electrons": "an error in a change of 1.63 eV, against a bar of 0.50 and 1.60 for predicting no change"}}, "known_limit": "Against 12 measured cases on GaN and SiC, ten of this method's conduction edges were within about 0.8 eV, as often high as low. MgO's was about 3 eV too low, and that of an oxide of Al and Ti 1.5 eV too high. So a change in the barrier for electrons between insulators was no better than predicting none.", "caveats": ["By our own rule, a cell is partly crystallised if its cations' strongest Bragg peak is over half a perfect crystal's. Glassy ones have 0.15 to 0.4 of it, and some lie between.", "The hybrid's gaps of these glasses can miss those of real films by about 2 eV either way. Silica's is 9.9 eV against a measured 8.9 (Afanas'ev and Stesmans, 2000), and MgO's barriers on GaN are 2.3 eV for holes and 0.1 for electrons, against a measured 1.2 and 2.8 (Supardan and colleagues, 2019)."], "percent_of_stacks_with_a_gap": 100.0, "channel_gap_ev": 3.154, "values": {"electron_barrier_ev": -0.608, "hole_barrier_ev": 1.367, "insulator_gap_ev": 3.913, "density_g_cm3": 5.186, "optical_permittivity": 3.635}, "standard_errors_of_sampling": {"electron_barrier_ev": 0.058, "hole_barrier_ev": 0.077, "insulator_gap_ev": 0.079, "density_g_cm3": 0.055, "optical_permittivity": 0.033}, "partly_crystallised_but_counted_with_the_rest": {"stacks": "0 of 10", "cells_of_the_glass": "0 of 6"}, "definitions": "The barrier for holes is the channel's valence edge less the insulator's, and that for electrons is the insulator's conduction edge less the channel's. By our own rule, the glass's valence edge passes over one filled level for every 20 anions, which in oxides usually puts it 0.2 to 0.7 eV under the highest, and with nitrogen can put it further. Its conduction edge passes over up to as many empty levels that are spread over fewer than ten atoms.", "run_times": ["r²SCAN and HSE06 on the channel's crystal in our DFT code (4 atoms): 11 s on 16 vCPUs (Intel Xeon).", "melt, quench and vibrations of the glass with PET-MAD, 6 runs (126 atoms): 3,233 to 3,414 s each on 4 vCPUs (AMD EPYC).", "r²SCAN relaxation of the glass in our DFT code, 6 runs (126 atoms): 180 to 703 s each on 16 vCPUs (AMD EPYC, Intel Xeon).", "levels of the glass in our DFT code, once with HSE06 and twice with dielectric-dependent PBE0, 6 runs (126 atoms): 231 to 621 s each on 16 vCPUs (AMD EPYC, Intel Xeon).", "melt and quench of the insulator on the channel with PET-MAD, 10 runs (312 atoms): 873 to 2,025 s each on 16 vCPUs (AMD EPYC, Intel Xeon).", "r²SCAN relaxation of the stack in our DFT code, 10 runs (402 atoms): 363 to 911 s each on 16 vCPUs (AMD EPYC, Intel Xeon)."]}